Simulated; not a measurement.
{"formula": "LiBa2TcN4", "space_group": "P2_1/m", "property": "relaxed structure and formation energy", "method": {"name": "r²SCAN", "program": "dft", "known_error": "On compounds other than oxides and halides in our tests, it missed measured formation enthalpies by 0.06 eV per atom and volumes by 1.6% on average. Its competing phases and elements may have used any of our builds. Put on one zero, their energies agreed within 0.13 meV per atom in nine of ten, but about one magnetic run in fifty ended in another state."}, "notes": ["A learned potential took the relaxation's first steps, and DFT finished it. No distortion of lower symmetry was looked for, except any that an order of spins or orbitals brings, so the crystal may be unstable against one.", "The hull is built from a list of measured and predicted phases of these elements, in the same method. Most of those were relaxed by a learned potential and then loosely by DFT, which in a few left the potential's cell as it was.", "In our tests the cohesive energies of 22 transition metals missed by 0.4 eV per atom on average, and a compound carries its elements' errors in proportion.", "The density takes Tc's mass number as 98.", "A label such as Ba1 counts that element's sites, in the structure's order.", "The formation energy is relative to bcc Li, bcc Ba, hcp Tc and N₂ molecules.", "Our list of phases has no other structure of this formula, so none was compared.", "Technetium has no stable isotope, so this crystal is radioactive.", "The gap in r²SCAN is typically 20 to 30% too narrow, by our tests."], "values": {"formation_energy_eV_per_atom": -0.896, "energy_above_hull_meV_per_atom": 0, "cohesive_energy_eV_per_atom": 4.78, "band_gap_eV": 1.85, "gap_is_direct": true, "least_direct_gap_eV": 1.85, "density_g_per_cm3": 5.29, "volume_Å3_per_atom": 17.1, "magnetic_order": "none", "dimensions_of_bonding": 3, "is_polar": false, "nearest_neighbours_Å": {"Tc–N": 1.79, "Li–N": 1.94, "Ba–N": 2.78}, "neighbours": {"Li": "3 N (2 at 1.94 and 1 at 2.06 Å) [LiN₃, with angles of 105 and 122°]", "Ba1 and Ba2": "8 N at 2.78 to 3.13 Å", "Tc": "4 N (1 at 1.79, 2 at 1.80 and 1 at 1.84 Å) [TcN₄ tetrahedron]", "N1": "1 Tc at 1.79 Å and 4 Ba (1 at 2.84, 1 at 2.98 and 2 at 3.13 Å)", "N2 and N3": "1 Tc at 1.80 to 1.84 Å, 1 Li at 1.94 to 2.06 Å and 4 Ba at 2.78 to 3.08 Å"}, "shortest_distances_of_other_pairs_Å": {"Li–Tc": 3.04, "Li–Ba": 3.15, "Ba–Tc": 3.42, "Ba–Ba": 3.74}, "lowest_mixture_of_other_formulas": [{"formula": "Ba3TcN4", "space_group": "Pbca", "share_of_atoms": 0.571, "formation_energy_eV_per_atom": -0.889, "structure_is_by_analogy": true}, {"formula": "Li5TcN4", "space_group": "Pmmn", "share_of_atoms": 0.179, "formation_energy_eV_per_atom": -0.701, "structure_is_by_analogy": true}, {"formula": "LiTcN2", "space_group": "P6_3/mmc", "share_of_atoms": 0.143, "formation_energy_eV_per_atom": -0.589, "structure_is_from": "our own calculations"}, {"formula": "BaN2", "space_group": "C2/c", "share_of_atoms": 0.107, "formation_energy_eV_per_atom": -0.68, "structure_is_from": "the Materials Project"}], "energy_above_that_mixture_meV_per_atom": -106}, "structure": {"cell": {"a": 6.507, "b": 5.966, "c": 7.475, "beta": 109.51}, "sites": [["Li", "2e", 0.1526, 0.25, 0.3656], ["Ba", "2e", 0.6945, 0.25, 0.4233], ["Ba", "2e", 0.764, 0.25, 0.9464], ["Tc", "2e", 0.2065, 0.25, 0.7857], ["N", "2e", 0.37, 0.25, 0.0313], ["N", "2e", 0.38, 0.25, 0.635], ["N", "4f", 0.0316, 0.0079, 0.734]], "relaxed_in": "r²SCAN", "before_relaxation": {"source": "a guess, made by putting other elements into another crystal's structure, and relaxing or resizing it with learned potentials", "space_group": "P2_1/m", "cell": {"a": 6.479, "b": 5.963, "c": 7.446, "beta": 109.38}, "sites": [["Li", "2e", 0.1526, 0.25, 0.3649], ["Ba", "2e", 0.6907, 0.25, 0.4237], ["Ba", "2e", 0.7647, 0.25, 0.9442], ["Tc", "2e", 0.2071, 0.25, 0.7857], ["N", "2e", 0.3711, 0.25, 0.0315], ["N", "2e", 0.3815, 0.25, 0.6341], ["N", "4f", 0.0317, 0.0087, 0.7336]]}}, "notes_on_the_results": {"notes": ["Through its 3 N, Li shares edges with 4 Ba, and corners with 4 Ba and 3 Tc. Through its 8 N, Ba1 shares faces with 2 Ba, edges with 3 Li, 6 Ba and 3 Tc, and corners with 1 Li, 6 Ba and 2 Tc. Through its 8 N, Ba2 shares faces with 2 Ba, edges with 1 Li, 6 Ba and 4 Tc, and corners with 3 Li and 6 Ba. Through its 4 N, Tc shares edges with 7 Ba, and corners with 3 Li and 2 Ba.", "The relaxed crystal is itself among the listed phases, one built by analogy with a form of LiBa₂ReN₄.", "No moments survive from a start with parallel spins.", "The band gap is direct, at Γ. The valence bands are as high at a point near k = (0.36, 0, −0.26), to within 0.01 eV. Here k is in the reciprocal axes of the conventional cell."]}, "run_times": {"relaxation_and_ground_state": ["The learned potential PET-MAD, first guess at the structure, which DFT may not use (16 atoms): 13 s on 4 vCPUs (AMD EPYC).", "r²SCAN single point (16 atoms, 36 k-points, spin-polarised): 14 s on 4 vCPUs (AMD EPYC).", "r²SCAN single point (16 atoms, 150 k-points): 5 s on 16 vCPUs (AMD EPYC).", "r²SCAN relaxation (16 atoms, 36 k-points, 7 steps): 6 s on 16 vCPUs (AMD EPYC).", "r²SCAN single point with band energies (16 atoms, 36 k-points, bands at 100 k-points): 8 s on 16 vCPUs (AMD EPYC).", "r²SCAN single point with band energies (16 atoms, 36 k-points, bands at 11 k-points): 13 s on 4 vCPUs (AMD EPYC).", "Together these used 7.7 vCPU-minutes."]}}